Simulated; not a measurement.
{"formula": "NiRh2S2", "space_group": "Ibam", "property": "plasma frequency and Fermi velocity", "method": {"name": "r²SCAN", "program": "The DFT code and BoltzTraP2 26.3.1", "known_error": "In our tests on 28 metals, its plasma frequencies missed the measured ones by 13% in the median and were mostly too high, most of all in the magnets Fe and FeSn, at 1.7 and 2.6 times the measured."}, "notes": ["BoltzTraP2 interpolated the bands from 5064 irreducible k-points. The sums over the Fermi surface are at 300 K, without spin–orbit coupling. The plasma frequency is Drude's, unscreened. All electrons are taken to have one mean free path λ, which isn't calculated. Correlations that make electrons heavier are left out."], "caution": "Some of these results are doubtful; see the notes after them.", "values": {"plasma_frequency_eV": 1.44, "rms_fermi_velocity_1e5_m_per_s": 2.21, "resistivity_times_mean_free_path_1e-16_ohm_m2": 55.7, "lowest_plasma_frequency_eV": 1.27, "highest_plasma_frequency_eV": 1.59, "resistivity_times_mean_free_path_along_best_axis_1e-16_ohm_m2": 45.3, "resistivity_times_mean_free_path_along_worst_axis_1e-16_ohm_m2": 73.6}, "structure": {"cell": {"a": 5.782, "b": 9.826, "c": 4.745}, "sites": [["Ni", "4a", 0, 0, 0.25], ["Rh", "8j", 0.1184, 0.3779, 0], ["S", "8j", 0.2301, 0.1424, 0]], "relaxed_in": "r²SCAN", "starting_structure": "a calculated one from the Alexandria database"}, "ground_state": {"method": "r²SCAN", "program": "dft", "energy_above_hull_meV_per_atom": 109, "magnetic_order": "none"}, "notes_on_the_results": {"notes": ["The plasma frequency is 1.59 eV along c, 1.43 along b and 1.27 along a, with a root mean square of 1.44. On their own k-mesh, these sums have 0.22 states per eV and atom at the Fermi level.", "The resistivity times λ is 45.3 × 10⁻¹⁶ Ω m² along c, 55.1 along b and 73.6 along a, with a harmonic mean of 55.7.", "In this method it has few carriers, whose number rests on a slight overlap of the bands, so these figures are only rough."]}, "run_times": {"this_property": ["r²SCAN single point with band energies, 13 runs (10 atoms, 320 k-points): from 5 s (bands at 110 k-points) to 32 s (bands at 638 k-points) on 16 vCPUs, summing to 2.7 min.", "BoltzTraP2, band interpolation and Boltzmann transport, 4 runs (10 atoms, 6 bands): from 3 s (110 irreducible k-points) to 17 s (1,797 irreducible k-points) on 4 vCPUs (Intel Xeon), summing to 29 s.", "BoltzTraP2, band interpolation and Boltzmann transport (10 atoms, 6 bands, 5,064 irreducible k-points): 87 s on 32 vCPUs (AMD EPYC).", "Together these used 92 vCPU-minutes."]}}